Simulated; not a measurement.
{"formula": "C3H8S2", "space_group": "P2_1/c", "property": "spin–orbit splittings at the band edges", "method": {"name": "r²SCAN with spin–orbit coupling", "program": "dft", "known_error": "In our tests on 11 semiconductors with no atom heavier than tellurium, r²SCAN's split-off energies were typically 5% under the measured ones (in Carrier and Wei, arXiv:cond-mat/0403409), while its gaps are usually too narrow, and its spin splittings have had only one test against measurement (Sakano et al., arXiv:1205.3005)."}, "notes": ["The bands, and so the gap, were made self-consistent with spin–orbit coupling, with no atom moved.", "The crystal has an inversion, which with time reversal keeps every level twofold, so no band's spins are split.", "Coordinates of k are in the reciprocal axes of the conventional cell.", "The remaining notes are on the crystal's structure and ground state.", "In a crystal of molecules, the gap in r²SCAN+rVV10 was typically 35 to 45% narrower than by G₀W₀ in our tests."], "values": {"r²SCAN_gap_without_the_coupling_eV": 4.25, "r²SCAN_gap_with_the_coupling_eV": 4.25, "valence_top_at": "zone-boundary point k = (0, 0.5, 0)", "conduction_bottom_at": "near k = (0.06, 0, 0.29)", "valence_spin_splitting_meV": 0, "valence_spin_splitting_coefficient_α_eV_Å": 0, "conduction_spin_splitting_meV": 0, "conduction_spin_splitting_coefficient_α_eV_Å": 0}, "structure": {"cell": {"a": 6.812, "b": 10.389, "c": 7.793, "beta": 108.54}, "sites": [["C", "4e", 0.0824, 0.2153, 0.2195], ["C", "4e", 0.2264, 0.6084, 0.9334], ["C", "4e", 0.4098, 0.5631, 0.6689], ["H", "4e", 0.0355, 0.6648, 0.2386], ["H", "4e", 0.0816, 0.1807, 0.087], ["H", "4e", 0.2333, 0.1976, 0.3197], ["H", "4e", 0.2395, 0.6617, 0.0576], ["H", "4e", 0.2616, 0.5074, 0.9689], ["H", "4e", 0.2502, 0.5539, 0.5799], ["H", "4e", 0.4706, 0.0308, 0.2235], ["H", "4e", 0.4953, 0.1018, 0.9082], ["S", "4e", 0.0374, 0.1137, 0.7159], ["S", "4e", 0.4221, 0.676, 0.8475]], "relaxed_in": "r²SCAN+rVV10", "starting_structure": "a calculated one from the Materials Project"}, "ground_state": {"method": "r²SCAN+rVV10", "program": "dft", "energy_above_hull_meV_per_atom": 65, "magnetic_order": "none"}, "notes_on_the_results": {"notes": ["Without the coupling, neither edge is a threefold level that lies clear of the other bands, so no split-off energy is given."]}, "run_times": {"this_property": ["r²SCAN single point, 2 runs (52 atoms): 5 s (20 k-points) and 11 s (90 k-points) on 16 vCPUs (AMD EPYC).", "r²SCAN single point with band energies, 3 runs (52 atoms, 20 k-points): from 8 s (bands at 26 k-points) to 15 s (bands at 60 k-points) on 16 vCPUs (AMD EPYC), summing to 34 s.", "r²SCAN+SOC single point with band energies (52 atoms, 20 k-points, with a search for the band edges over many further k-points): 19 s on 16 vCPUs (AMD EPYC).", "Together these used 18 vCPU-minutes."]}}